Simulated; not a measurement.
{"formula": "LiH2PO2", "space_group": "C2/m", "property": "one free layer's structure and bands, and the energy to peel it off the crystal", "method": {"name": "r²SCAN+rVV10, with HSE06 for the gap that is marked so", "program": "dft", "known_error": "In our tests its exfoliation energies lay within the wide scatter of measurements for three crystals and 35% under the one measurement for a fourth, the gaps of 11 monolayers were on average a fifth narrower than tunnelling spectra give on a substrate (which itself narrows them), and the ionisation energies of three dichalcogenides were within 0.15 eV of the usual values on a substrate, so that with the narrow gaps their affinities came out 0.4 to 0.6 eV too large, while wide-gap BN's ionisation energy was 1.5 eV too small. Those tests were all without HSE06."}, "notes": ["The layer's values leave out spin–orbit coupling.", "The shortest contact between the crystal's layers is H–H.", "The layer was relaxed with about 14 Å of vacuum between its images, keeping its symmetry, and wasn't tested for distortions or unstable vibrations. Its cell is converged to about 0.3% by its stress, with any steps made between relaxations in fixed cells.", "The space group and the ground state are the bulk crystal's, as are the sizes of the errors in the later notes, though their warnings about the method hold for the layer too.", "The remaining notes are on the crystal's structure and ground state.", "The gap in r²SCAN+rVV10 is typically 20 to 30% too narrow, by our tests."], "caution": "Some of these results are doubtful; see the notes after them.", "structure": {"free_layer": {"layer_group_in_its_standard_setting": "cmme", "cell": {"a": 5.273, "b": 5.338, "gamma": 119.6}, "columns": ["element", "x", "y", "height_Å"], "atoms": [["Li", 0.25, 0.0, 0.0], ["Li", 0.75, 0.0, 0.0], ["H", 0.0397, 0.5, -2.588], ["H", 0.4603, 0.5, -2.588], ["H", 0.5397, 0.5, 2.588], ["H", 0.9603, 0.5, 2.588], ["P", 0.25, 0.5, -1.712], ["P", 0.75, 0.5, 1.712], ["O", 0.1106, 0.2212, -0.943], ["O", 0.3894, 0.7789, -0.943], ["O", 0.6106, 0.2212, 0.943], ["O", 0.8894, 0.7789, 0.943]], "relaxed_in": "r²SCAN+rVV10"}, "bulk_crystal": {"cell": {"a": 9.424, "b": 5.246, "c": 6.294, "beta": 110.16}, "sites": [["Li", "4g", 0, 0.2502, 0], ["H", "8j", 0.1462, 0.2115, 0.5696], ["P", "4i", 0.1872, 0, 0.7172], ["O", "4i", 0.0892, 0, 0.8628], ["O", "4i", 0.3567, 0, 0.8311]], "relaxed_in": "r²SCAN+rVV10", "starting_structure": "a measured one from the Crystallography Open Database"}}, "values": {"exfoliation_energy_meV_per_Å2": 10.3, "exfoliation_energy_meV_per_atom": 21, "layer_band_gap_eV": 6.11, "layer_gap_is_direct": true, "layer_valence_top_at": "Γ", "layer_conduction_bottom_at": "Γ", "layer_band_gap_hse06_eV": 6.68, "layer_ionisation_energy_eV": 6.6, "layer_electron_affinity_eV": 0.49, "layer_magnetic_order": "none", "layer_thickness_between_outermost_nuclei_Å": 5.18, "layer_strain_when_freed_percent": {"least": -1.5, "greatest": 0.5}, "layer_spacing_in_the_crystal_Å": 5.91, "shortest_contact_between_layers_Å": 2.44}, "ground_state": {"method": "r²SCAN+rVV10", "program": "dft", "energy_above_hull_meV_per_atom": 55, "magnetic_order": "none"}, "notes_on_the_results": {"notes": ["Where the edges lie is less sure than the gap, since other valleys may come close.", "In HSE06, by the DFT code, at the same positions and without spin–orbit coupling, the layer's gap is 6.68 eV, direct or nearly so. The crystal's gap in HSE06 is 6.74 eV.", "The lowest empty level lies so near the vacuum's that it may be a diffuse state, which spreads out from the layer's faces. Its depth, and so the gap and the affinity, can depend much on the functional."]}, "run_times": {"this_property": ["r²SCAN+rVV10 single point, 5 runs (12 atoms): from 6 s (5×5×5 k-mesh) to 9 s (25 k-points, cell with vacuum) on 4 vCPUs (AMD EPYC), summing to 37 s.", "r²SCAN+rVV10 single point, 5 runs (12 atoms, 5×5×5 k-mesh): 4 to 6 s each on 16 vCPUs (AMD EPYC), summing to 27 s.", "r²SCAN+rVV10 relaxation in a fixed cell, 6 runs (12 atoms): from 6 s (25 k-points, cell with vacuum, 5 steps) to 13 s (5×5×5 k-mesh, 11 steps) on 16 vCPUs (AMD EPYC), summing to 56 s.", "r²SCAN+rVV10 single point with band energies (12 atoms, 25 k-points, bands at 34 k-points, cell with vacuum): 9 s on 16 vCPUs (AMD EPYC).", "r²SCAN+rVV10 single point with band energies (12 atoms, 25 k-points, bands at 8 k-points, cell with vacuum): 7 s on 4 vCPUs (AMD EPYC).", "HSE06 single point with band energies, 2 runs (12 atoms): 9 s (36 k-points, bands at 3 k-points) and 14 s (12 k-points, bands at 1 k-point, cell with vacuum) on 16 vCPUs (AMD EPYC).", "Together these used 34 vCPU-minutes."]}}